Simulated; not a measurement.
{"material": "amorphous In₈₄Sn₆Ga₅Zn₅ oxide", "nominal_atomic_percent": {"Ga": 2.0, "In": 33.53, "O": 60.08, "Sn": 2.4, "Zn": 2.0}, "how_its_cells_were_made": "The learned potential PET-MAD-S 1.6 cooled 6 melts of about 102 atoms (starting temperature 3000 to 3400 K) at 71 to 590 K/ps, with its pressure corrected to DFT's, to 45% of their starting temperature, and then to 300 K in a few ps. VASP, in r²SCAN+rVV10 without spin, then relaxed each glass's atoms and volume at 0 K. Springs kept the hot anions from pairing. So fast a quench leaves more disorder than a real glass has, and the composition may really crystallise or unmix.", "cell": "Number 5 of 6. One cell's values scatter about the glass's.", "atoms_in_the_cell": {"Ga": 2, "In": 34, "O": 60, "Sn": 2, "Zn": 2}, "structure": {"method": "A learned potential's quench, last relaxed in r²SCAN+rVV10 by our DFT code.", "cubic_cell_side_angstrom": 10.935, "positions_angstrom": {"Ga": [[6.57, 5.09, 3.71], [0.07, 5.69, 3.02]], "In": [[3.5, 8.83, 7.94], [8.32, 0.18, 1.73], [4.15, 2.41, 7.48], [9.52, 1.88, 7.44], [4.17, 5.16, 9.94], [6.86, 5.38, 0.75], [8.82, 7.95, 3.83], [4.29, 2.9, 1.79], [9.42, 2.49, 10.73], [9.62, 8.9, 6.96], [4.44, 10.64, 2.32], [3.75, 5.94, 6.88], [6.68, 2.9, 9.61], [3.06, 5.16, 3.74], [1.12, 1.58, 2.34], [0.28, 9.06, 1.74], [1.37, 2.92, 5.3], [3.53, 0.23, 5.0], [5.57, 8.06, 5.03], [6.01, 0.03, 10.59], [9.29, 3.22, 3.06], [10.65, 10.62, 9.94], [9.25, 5.25, 9.1], [0.95, 7.19, 9.2], [1.34, 3.81, 8.48], [7.04, 4.77, 6.92], [6.38, 7.62, 8.22], [2.56, 1.11, 10.35], [1.4, 10.9, 7.41], [1.73, 7.9, 5.04], [6.45, 1.9, 4.65], [9.38, 0.24, 4.7], [10.37, 5.61, 6.06], [6.7, 10.78, 7.23]], "O": [[0.2, 5.62, 7.98], [5.81, 6.45, 6.5], [5.01, 1.59, 3.23], [5.38, 3.87, 0.14], [9.95, 1.62, 1.56], [4.04, 9.01, 1.15], [10.8, 3.82, 9.98], [2.29, 2.7, 0.94], [4.37, 6.97, 8.72], [10.92, 3.3, 6.79], [5.16, 1.13, 6.13], [3.12, 2.87, 9.2], [2.49, 3.17, 3.63], [6.63, 3.91, 5.13], [5.41, 4.1, 8.21], [3.69, 6.87, 4.89], [7.94, 1.15, 6.18], [6.48, 10.15, 1.62], [7.27, 6.39, 9.63], [7.51, 7.35, 1.23], [7.57, 4.31, 2.4], [8.09, 1.45, 3.48], [10.23, 7.26, 2.49], [6.95, 6.9, 3.96], [0.86, 1.26, 8.99], [9.65, 9.91, 3.03], [5.89, 1.1, 8.75], [9.13, 0.97, 9.25], [10.81, 1.89, 4.13], [2.45, 1.47, 6.36], [8.21, 3.45, 8.07], [4.34, 0.96, 0.53], [1.89, 8.34, 2.95], [2.86, 4.11, 6.68], [1.03, 10.89, 0.69], [7.4, 1.53, 0.26], [2.02, 5.73, 1.97], [8.15, 9.32, 5.34], [6.34, 8.95, 10.09], [8.6, 6.14, 7.15], [2.16, 7.33, 7.3], [4.59, 6.47, 0.67], [5.42, 9.13, 7.01], [4.94, 9.79, 4.21], [4.9, 4.68, 2.95], [2.48, 9.63, 6.05], [10.53, 7.77, 5.47], [1.17, 5.71, 4.63], [9.57, 5.0, 4.26], [2.11, 5.4, 9.92], [8.06, 9.08, 8.28], [8.16, 4.14, 10.6], [1.43, 8.06, 0.12], [0.27, 9.19, 8.45], [10.4, 0.02, 6.52], [2.51, 0.27, 3.19], [9.89, 7.05, 9.99], [10.81, 4.19, 1.97], [3.09, 10.6, 8.8], [9.34, 9.62, 0.33]], "Sn": [[8.28, 8.12, 10.43], [2.87, 7.44, 1.33]], "Zn": [[1.22, 4.38, 0.55], [5.78, 8.21, 0.98]]}}, "density": {"method": "The volume that VASP's r²SCAN+rVV10 gave after the learned potential's quench.", "known_error": "It was 4% from the measured density (root mean square) in 45 oxide glasses and dense films.", "g_per_cm3": 6.82}, "thermal_conductivity": {"method": "Calculated by the harmonic theory of Allen and Feldman, in r²SCAN+rVV10 without spin, by our plane-wave PAW DFT code. That relaxed the cell's atoms again at its volume, to 0.003 eV/Å, and found its force constants by perturbation theory, at 500 eV and Γ. They were interpolated to 4×4×4 wavevectors, with the long-ranged forces of the Born charges. A mode's diffusivity sums its couplings to the others by the heat flux, and we gave that sum's delta function a Gaussian's standard deviation of 1 meV, which is four spacings of the lower half of the modes. The modes have Bose–Einstein statistics, and the structure is frozen at every temperature. Anharmonicity, the long free paths of sound waves, any electrons' heat and a film's interfaces are left out.", "known_error": "It usually reads low, and it failed its check on films. For about 55 bulk oxide glasses at room temperature, it gave a median 0.8 of the measured value, and 0.65 to 1.1 for eight in ten. About a quarter of those were measured as diffusivities, which we multiplied by our own heat capacities. For 19 oxide and nitride films the median was 0.8 too, but that range was 0.5 to 1.6, and it predicted the changes between one laboratory's films no better than assuming none. In–Zn and In–Ga–Zn oxides read 0.45 to 0.75, and no oxide of Hf or Zr could be checked. Other temperatures are nearly unchecked, and the cold values can be much lower still, as Si₃N₄'s was at 100 K.", "at_300_k_w_per_m_k": 0.82, "along_x_y_and_z_at_300_k_w_per_m_k": [0.825, 0.81, 0.825], "by_temperature_w_per_m_k": {"100 K": 0.455, "150 K": 0.602, "200 K": 0.704, "250 K": 0.773, "300 K": 0.82, "400 K": 0.876, "500 K": 0.906, "600 K": 0.923}}, "dielectric_response": {"method": "Perturbation theory in r²SCAN+rVV10 by our DFT code, on a shifted 2×2×2 mesh, with the ions' part from the harmonic modes at Γ. One soft mode can dominate that part in a cell.", "known_error": "These weren't themselves checked against measurements. In 356 oxide cells both constants were a median 2% above those of a method in VASP, whose static constant erred by about 25% against measured oxides. That one was 1.6 to 1.8 times too high for five of nine films with much La or Zr, and only 0.4 to 0.6 of the four highest measured constants, those of Nb₂O₅, SrTa₂O₆, LaLuO₃ and a bismuth borate.", "electronic_dielectric_constant": 4.58, "static_dielectric_constant": 16.0, "mean_born_charges_e": {"Ga": 2.94, "In": 3.28, "O": -2.16, "Sn": 3.89, "Zn": 2.16}}, "notes_on_the_results": {"remarks": ["1 of the 6 melts showed Bragg peaks at first, and ended amorphous only when cooled again, faster."]}, "run_times": ["r²SCAN+rVV10 relaxation, perturbation theory with a field and Allen–Feldman sums in our DFT code (100 atoms): 680 s on 16 vCPUs (AMD EPYC)."]}